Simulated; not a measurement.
{"formula": "NaIn5I6", "space_group": "C2/m", "property": "relaxed structure and formation energy", "method": {"name": "r²SCAN+rVV10", "program": "our DFT code"}, "notes": ["A learned potential took the relaxation's first steps, and DFT finished it. No distortion of lower symmetry was looked for, except any that an order of spins or orbitals brings, so the crystal may be unstable against one.", "The values with spin–orbit coupling rest on a further run, with no atom moved. All the others leave it out. In our tests on six compounds, our DFT code and VASP differed by 0.01 eV per atom on average in the coupling's effect on the formation energy.", "The hull is built from a list of measured and predicted phases of these elements, in the same method. Most of those were relaxed by a learned potential and then loosely by DFT, which in a few left the potential's cell as it was.", "A label such as In1 counts that element's sites, in the structure's order.", "The formation energy is relative to bcc Na, fcc In and solid I₂.", "Our list of phases has no other structure of this formula, so none was compared.", "The gap of a halide in r²SCAN+rVV10 is typically 25 to 35% too narrow, by our tests."], "structure": {"cell": {"a": 8.425, "b": 14.239, "c": 8.345, "beta": 108.82}, "sites": [["Na", "2a", 0, 0, 0], ["In", "2d", 0, 0.5, 0.5], ["In", "4g", 0, 0.3354, 0], ["In", "4h", 0, 0.1713, 0.5], ["I", "4i", 0.2297, 0, 0.7447], ["I", "8j", 0.2332, 0.158, 0.2333]], "relaxed_in": "r²SCAN+rVV10", "before_relaxation": {"source": "a calculated one from the Alexandria database", "space_group": "C2/m", "cell": {"a": 8.525, "b": 14.681, "c": 8.507, "beta": 109.42}, "sites": [["Na", "2a", 0, 0, 0], ["In", "2d", 0, 0.5, 0.5], ["In", "4g", 0, 0.3331, 0], ["In", "4h", 0, 0.1671, 0.5], ["I", "4i", 0.2354, 0, 0.751], ["I", "8j", 0.2371, 0.1586, 0.2375]]}}, "values": {"formation_energy_eV_per_atom": -0.623, "energy_above_hull_meV_per_atom": 57, "cohesive_energy_eV_per_atom": 2.55, "band_gap_eV": 1.58, "gap_is_direct": false, "least_direct_gap_eV": 1.66, "density_g_per_cm3": 4.76, "volume_Å3_per_atom": 39.48, "magnetic_order": "none", "formation_energy_with_spin_orbit_eV_per_atom": -0.607, "band_gap_with_spin_orbit_eV": 1.52, "least_direct_gap_with_spin_orbit_eV": 1.61, "dimensions_of_bonding": 3, "is_polar": false, "nearest_neighbours_Å": {"Na–I": 3.2, "In–I": 3.36}, "neighbours": {"Na": "6 I (4 at 3.20 and 2 at 3.31 Å) [NaI₆ octahedron]", "In1": "6 I (4 at 3.44 and 2 at 3.52 Å) [InI₆ octahedron, angles 82 to 98°]", "In2": "6 I (2 at 3.40, 2 at 3.42 and 2 at 3.48 Å) [InI₆ octahedron, angles 84 to 95°]", "In3": "6 I (2 at 3.36, 2 at 3.42 and 2 at 3.56 Å) [InI₆ octahedron, angles 84 to 94°]", "I1": "1 Na at 3.31 Å and 5 In (2 at 3.36, 2 at 3.48 and 1 at 3.52 Å)", "I2": "1 Na at 3.20 Å and 5 In at 3.40 to 3.56 Å"}, "lowest_mixture_of_other_formulas": [{"formula": "InI", "space_group": "Cmcm", "share_of_atoms": 0.833, "formation_energy_eV_per_atom": -0.522, "structure_is_from": "the Materials Project"}, {"formula": "NaI", "space_group": "Fm-3m", "share_of_atoms": 0.167, "formation_energy_eV_per_atom": -1.472, "structure_is_from": "the Materials Project"}], "energy_above_that_mixture_meV_per_atom": 57}, "notes_on_the_results": {"notes": ["Through its 6 I, Na shares edges with 12 In, and corners with 6 In. Through their 6 I, In1 and In3 each share edges with 2 Na and 10 In, and corners with 2 Na and 4 In (In–I–In 173 to 175°). Through its 6 I, In2 shares edges with 3 Na and 9 In, and corners with 6 In (In–I–In 173 to 175°).", "The relaxed crystal is itself among the listed phases, one from Alexandria.", "No moments survive from a start with parallel spins.", "The band gap is indirect, from the zone-boundary point k = (0, 1, 0) to the zone-boundary point k = (0.5, 0.5, −0.5). The least direct gap lies at the zone-boundary point k = (0.5, 0.5, −0.5). Here k is in the reciprocal axes of the conventional cell."], "on_the_method": {"known_error": "On compounds with a large volume per atom in our tests, it missed measured formation enthalpies by 0.06 eV per atom and volumes by 1.7% on average. Its competing phases and elements may have used any of our builds. Put on one zero, their energies agreed within 0.13 meV per atom in nine of ten, but about one magnetic run in fifty ended in another state."}}, "run_times": {"relaxation_and_ground_state": ["The learned potential PET-MAD, first guess at the structure, which DFT may not use (12 atoms): 11 s on 4 vCPUs (Intel Xeon).", "Our DFT code, r²SCAN+rVV10 single point, 2 runs (12 atoms): 15 s (16 k-points) and 20 s (3×3×3 k-mesh, spin-polarised) on 4 vCPUs (Intel Xeon).", "Our DFT code, r²SCAN+rVV10 relaxation, 2 runs (12 atoms): 12 s (84 k-points, 2 steps) and 20 s (3×3×3 k-mesh, 8 steps) on 16 vCPUs (Intel Xeon).", "Our DFT code, r²SCAN+rVV10 single point with band energies, 3 runs (12 atoms, 3×3×3 k-mesh): from 10 s (bands at 17 k-points) to 19 s (bands at 59 k-points) on 16 vCPUs (Intel Xeon), summing to 44 s.", "Our DFT code, r²SCAN+rVV10+SOC single point with band energies (12 atoms, 16 k-points, bands at 8 k-points): 11 s on 16 vCPUs (Intel Xeon).", "Together these used 26 vCPU-minutes."]}}